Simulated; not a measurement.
{"formula": "Y4Ir3Ge", "space_group": "Pmm2", "property": "Mössbauer parameters", "of": {"nucleus": "193Ir"}, "method": {"name": "r²SCAN", "program": "dft", "known_error": "These runs use's own PAW data, which differ from the ground state's."}, "notes": ["Spin–orbit coupling is left out, which can move the gradients at and beside Ir. In our tests it moved some heavy elements' by next to nothing, and Bi's in Bi₂Se₃ by over half."], "structure": {"cell": {"a": 3.972, "b": 4.168, "c": 10.572}, "sites": [["Y", "1a", 0, 0, 0], ["Y", "1b", 0, 0.5, 0.2929], ["Y", "1c", 0.5, 0, 0.5005], ["Y", "1d", 0.5, 0.5, 0.7811], ["Ir", "1a", 0, 0, 0.7274], ["Ir", "1b", 0, 0.5, 0.5673], ["Ir", "1c", 0.5, 0, 0.215], ["Ge", "1d", 0.5, 0.5, 0.073]], "relaxed_in": "r²SCAN", "starting_structure": "a calculated one from the Alexandria database"}, "values": {"sites": {"Ir1": {"isomer_shift_mm_per_s": 1.92, "quadrupole_splitting_mm_per_s": 2.54, "Vzz_1e21_V_per_m2": 16.4, "asymmetry": 0.17, "Vzz_axis": "along a"}, "Ir2": {"isomer_shift_mm_per_s": 2.06, "quadrupole_splitting_mm_per_s": 2.61, "Vzz_1e21_V_per_m2": 16.9, "asymmetry": 0.17, "Vzz_axis": "along a"}, "Ir3": {"isomer_shift_mm_per_s": 1.46, "quadrupole_splitting_mm_per_s": 4.57, "Vzz_1e21_V_per_m2": 29.6, "asymmetry": 0.07, "Vzz_axis": "along a"}}, "mean_isomer_shift_mm_per_s": 1.81}, "ground_state": {"method": "r²SCAN", "program": "dft", "energy_above_hull_meV_per_atom": 42, "magnetic_order": "none"}, "notes_on_the_results": {"notes": ["The parameters are for atoms at rest. Velocities are for the γ ray of 73 keV. The splitting has the sign of eQVzz, for the ground level's tabulated quadrupole moment Q of +751 mb (Stone, IAEA, INDC(NDS)-0833, 2021). A site's number counts its element's sites in the structure's order.", "By Löwdin's projections in the DFT code, Ir1's d orbitals hold 8.20 electrons, and dxy + dx²−y² − (dxz + dyz)/2 − dz² is −0.10, with z along the axis of Vzz; Ir2's d orbitals hold 8.23 electrons, and dxy + dx²−y² − (dxz + dyz)/2 − dz² is −0.08, with z along the axis of Vzz; Ir3's d orbitals hold 8.16 electrons, and dxy + dx²−y² − (dxz + dyz)/2 − dz² is −0.15, with z along the axis of Vzz. These counts move charge from anions to cations, so they compare only between sites with like neighbours, and to about 0.03 electron. A positive imbalance makes Vzz more positive, but uneven p orbitals, which aren't counted, often outweigh it.", "The isomer shift is against Ir metal, from the density at the nucleus by a straight line that is fitted to the measured shifts of 7 sites. So few sites make the known error itself unsure, and five of them are complex ions, which we calculated in salts of our own choice."]}, "run_times": {"this_property": ["r²SCAN single point with electric field gradients (8 atoms, 2,340 k-points): 99 s on 4 vCPUs (Intel Xeon).", "r²SCAN single point with electric field gradients on a coarser k-mesh as a check (8 atoms, 1,056 k-points): 88 s on 4 vCPUs (Intel Xeon).", "r²SCAN single point (8 atoms, 528 k-points): 46 s on 4 vCPUs (AMD EPYC).", "Together these used 16 vCPU-minutes."]}}